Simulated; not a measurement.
{"formula": "TlTaS3", "space_group": "Pnma", "property": "relaxed structure and ground state", "method": {"name": "optB86b-vdW", "program": "VASP 6.6.1", "in_general": "The crystal is relaxed with density functional theory in VASP, a plane-wave PAW code, using optB86b-vdW, a nonlocal van der Waals functional, with spin. DFT starts from a learned potential's guess (PET-MAD or PET-OMat) where that lies near the starting structure, and from the starting structure too where the guess goes far. A few collinear magnetic orders are tried wherever a moment survives, and the relaxation keeps the starting symmetry unless such an order lowers it. All this is at 0 K, for perfectly ordered crystals, without zero-point energy, spin–orbit coupling or a Hubbard U. VASP gives the energies, forces and stresses, and our own optimiser moves the atoms and the cell, with the stress corrected for the finite cutoff.", "caveats": ["Spin–orbit coupling, which is left out, may narrow or close this gap. In our tests on 202 insulators with thallium, pooled over methods from PBE and r²SCAN to hybrids and G₀W₀, it took 0.15 eV off the gap in the median, and up to 1.0."]}, "structure": {"cell": {"a": 9.208, "b": 3.497, "c": 14.285}, "sites": [["Tl", "4c", 0.0295, 0.25, 0.1708], ["Ta", "4c", 0.3393, 0.25, 0.9296], ["S", "4c", 0.2431, 0.25, 0.7844], ["S", "4c", 0.3117, 0.25, 0.5004], ["S", "4c", 0.4751, 0.25, 0.0998]], "relaxed_in": "optB86b-vdW", "starting_structure": "a measured one from the Crystallography Open Database", "before_relaxation": {"space_group": "Pnma", "cell": {"a": 9.228, "b": 3.503, "c": 14.209}, "sites": [["Tl", "4c", 0.0272, 0.25, 0.1708], ["Ta", "4c", 0.3393, 0.25, 0.9306], ["S", "4c", 0.2454, 0.25, 0.7854], ["S", "4c", 0.3105, 0.25, 0.5015], ["S", "4c", 0.4758, 0.25, 0.1]]}}, "values": {"volume_Å3_per_atom": 23.0, "density_g_per_cm3": 6.95, "formation_energy_eV_per_atom": -0.864, "band_gap_eV": 0.38, "least_direct_gap_eV": 0.4, "magnetic_order": "none"}, "measured": ["Measured at an unlisted temperature: a = 9.228 Å, b = 3.503 Å and c = 14.209 Å (Teske et al., Zeitschrift für anorganische und allgemeine Chemie 628, 1511, 2002; COD 1535386). The relaxed volume is 0.1% larger. In the measured cell, the relaxed fractional coordinates put every atom within 0.03 Å of its measured place."], "notes_on_the_results": {"notes": ["Relaxed TlTaS₃: space group Pnma, 20 atoms in the primitive cell, 23.00 Å³ per atom, 6.95 g/cm³", "Neighbours: Tl has 8 S at 3.13 to 3.34 Å and 2 Tl at 3.50 Å. Ta has 6 S at 2.26 to 2.73 Å [TaS₆ octahedron, uneven bonds, angles 81 to 99°]. S1 has 1 Ta at 2.26 Å and 4 Tl (2 at 3.13 and 2 at 3.17 Å). S2 has 2 Ta at 2.45 Å (91° apart) and 3 Tl (1 at 3.16 and 2 at 3.34 Å). S3 has 3 Ta (2 at 2.48 and 1 at 2.73 Å) and 1 Tl at 3.31 Å. The shortest Ta–Ta distance is 3.50 Å.", "Formation energy: −0.864 eV per atom, from hcp Tl (space group P6_3/mmc), bcc Ta (space group Im-3m) and orthorhombic S₈ (space group Fddd).", "Magnetism: no moments survive from a start with parallel spins.", "Band gap (optB86b-vdW): 0.38 eV, indirect, from Γ to a point near k = (0.25, 0, 0). At their nearest, the two edges' k-points lie 0.17 Å⁻¹ apart. The least direct gap is 0.40 eV, at a point near k = (0.17, 0, 0). Spin–orbit coupling, which is left out, may narrow or close this gap. In our tests on 202 insulators with thallium, pooled over methods from PBE and r²SCAN to hybrids and G₀W₀, it took 0.15 eV off the gap in the median, and up to 1.0. Here k is in the reciprocal axes of the conventional cell."]}, "run_times": {"this_calculation": ["VASP, optB86b-vdW single point, 2 runs (20 atoms): 97 s (12 k-points, spin-polarised, light settings) and 6.1 min (64 k-points) on 32 vCPUs (AMD EPYC).", "The learned potential PET-OMat, finite-difference Hessian to precondition DFT's relaxation, 2 runs (20 atoms): 10 to 12 s each on 4 vCPUs (AMD EPYC).", "VASP, optB86b-vdW relaxation, 2 runs (20 atoms): 4.8 min (60 k-points, 3 steps) and 6.0 min (20 k-points, 6 steps) on 32 vCPUs (AMD EPYC).", "VASP, optB86b-vdW single point with band energies (20 atoms, 60 k-points, bands at 113 k-points): 5.6 min on 32 vCPUs (AMD EPYC).", "Together these used 13 vCPU-hours."]}}